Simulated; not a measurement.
{"film": "amorphous In–Zn oxide (In:Zn = 1:3)", "defect": "one added H", "method": "Plane-wave PAW DFT in VASP 6.6.1, with the potentials In_d, Ga_d_GW, Zn, O and H, at 450 eV, in a periodic amorphous cell of about 72 metal atoms, made self-consistent at the one k-point (¼, ¼, ¼). Each run begins with a rough one in PBEsol, which in a charged cell gives a BRMIX warning, as it starts from neutral atoms. Every run is a single point at a structure that r²SCAN relaxed in our DFT code, in a cell that a learned potential had quenched. A defect's structure is a minimum from a search about one site. It needn't be the lowest there, nor its charge the stable one. The cell has one defect for about 100 O, and a uniform background cancels any charge. Its O are matched to the perfect film's by the least movement, which also names any vacant site, and a distance from the defect is from the nearest of that site and its H. r²SCAN and LAK are meta-GGAs, and HSE06 is a screened hybrid. A quadrupole coupling, as NMR sees it, is C_Q = eQV_zz/h, where V_zz is the largest principal value in size of the electric field gradient at the nucleus, with the atoms at rest and no spin. η is that tensor's asymmetry, from 0 to 1, and near 1 the sign of C_Q means little. Q is 2.85783 for ²H, −25.58 for ¹⁷O, 772 for ¹¹⁵In, 107 for ⁷¹Ga and 122 for ⁶⁷Zn, in mb (Pyykkö, Mol. Phys. 116, 1328, 2018), the last good to 8%. The cores are frozen, so their polarisation is left out. The atoms described are any H, any hydroxyl's O, the nearest metal to any H on metal and, where electrons are trapped, the nearby metal or pair of metals whose spheres gain most s electrons in r²SCAN. Beside an H, those must also match the metals that hold the electrons in our DFT code. If that leaves no O or no metal, the most changed one is added, which is that within 4 Å whose 1s level the defect moves most, up or down. In, Ga and Zn count as bonded to O within 2.65, 2.35 and 2.5 Å, and to H within 2.45, 2.2 and 2.25, and H to O within 1.3.", "film's_making": "The film is modelled by 7 cubic, periodic and stoichiometric cells of 153 atoms, with no surface and no hydrogen of their own. A learned potential cooled each from a melt, at 30 K/ps from 1,900 to 700 K, at no pressure. Most compositions were cooled more slowly, but those like this one then tend to crystallise. 3 more of this film's cells were dropped for beginning to crystallise. r²SCAN relaxed the cells to zero pressure, though a cube keeps a shear stress of about 1 GPa, and aged them: it put a vacancy (neutral, and +2) or a proton at each O, or a hydride beside each metal atom, relaxed, undid that and relaxed again, and kept any form that was over 0.04 eV lower with no O–O or metal–metal bond. A wider search can still find lower ones. A sputtered or ALD film isn't made so, and its structure may differ.", "known_errors": "Against PySCF's r²SCAN with all electrons in 11 small molecules, the gradients at In, Ga and Zn were on average 10 to 12% too small with the usual potentials, and 2 to 4% with semicore ones, which free the next s and p shells. With either they were about 4% too small at O, and 3% too large at H. In four cells of amorphous InGaZnO₄, semicore potentials raised In's by 10%, Ga's by 9% and Zn's by 4%. No value here is corrected for that. In five defects' cells with the usual potentials, a cutoff of 600 eV or four k-points moved an element's in r²SCAN by under 1% on average. No larger cell was tried, and no second code has repeated a film.", "lab_check": "Against seven measured couplings of Zn, Ga and O in crystalline oxides and hydroxides, r²SCAN's median miss was 20%, which misses our bar of 15%, LAK's 20% and HSE06's 18%. r²SCAN's were 20 to 26% too small at three Ga, 43% at the one Zn, and up to 17% too large at three O. With semicore potentials, which we tried afterwards, its median miss was 18%. We found none at In or H, or in a film.", "series": "Quadrupole couplings: added H atoms in amorphous In–Zn oxide (In:Zn = 1:3)", "cell": {"name": "cell 5, site 72", "atoms_with_no_defect": "In18 Zn54 O81", "side_Å": 12.4, "film's_density_g/cm³": 6.03}, "charge": "+1", "hydrogen_is": "a hydroxyl", "atoms_within_4_Å_of_the_defect_or_described_below,_by_their_numbers_in_this_cell,_xyz_in_Å": "H 153: 0.00 0.00 0.00; O 143: 0.09 -0.63 0.80; O 127: 0.10 0.88 -1.28; Zn 42: 0.21 0.96 2.10; Zn 23: 0.77 -0.70 -2.21; In 10: -1.37 -2.17 0.38; In 3: 1.98 1.72 -1.02; In 15: 1.86 -2.08 0.68; O 120: -0.91 2.33 1.42; O 150: 2.26 -1.40 -1.35; O 126: 2.04 1.57 1.92; Zn 50: -1.32 1.78 -2.41; O 73: -3.15 -1.00 -0.04; O 74: 0.33 -3.40 0.25; Zn 37: -0.56 3.55 -0.08; O 106: -1.85 -2.83 -1.65; O 97: 3.58 -0.88 1.04; O 77: -0.60 0.36 3.76; O 142: -0.22 -1.02 -3.72; O 147: -2.58 0.35 -2.93; O 75: 1.41 3.63 -0.68; Zn 35: -3.18 -1.30 -1.95; Zn 52: -2.79 2.20 1.80", "nuclei": [{"nucleus": "²H of atom 153", "is": "a hydroxyl's H", "neighbours_(and_how_many_O_each_metal_has)": "nearest O at 1.019 and 1.56 Å; its O has Zn at 2.06 Å (4 O), In at 2.16 Å (5 O), In at 2.30 Å (6 O)", "C_Q_MHz": {"r²SCAN": 0.151, "LAK": 0.147, "HSE06": 0.151}, "η": {"r²SCAN": 0.08, "LAK": 0.09, "HSE06": 0.08}}, {"nucleus": "¹⁷O of atom 143", "is": "a hydroxyl's O", "neighbours_(and_how_many_O_each_metal_has)": "Zn at 2.06 Å (4 O), In at 2.16 Å (5 O), In at 2.30 Å (6 O); H at 1.019 Å", "from_the_defect_Å": 1.02, "in_the_perfect_film": "Zn at 1.96 Å (4 O), In at 2.08 Å (5 O), In at 2.15 Å (6 O), Zn at 2.26 Å (4 O)", "moved_from_there_Å": 0.27, "in_the_perfect_film_in_r²SCAN": {"C_Q_MHz": -2.71, "η": 0.98}, "C_Q_MHz": {"r²SCAN": -3.32, "LAK": -3.62, "HSE06": -3.33}, "η": {"r²SCAN": 0.88, "LAK": 0.74, "HSE06": 0.91}}, {"nucleus": "⁶⁷Zn of atom 23", "is": "the most changed metal within 4 Å", "neighbours": "O at 1.84, 1.86 and 1.95 Å; nearest metal Zn at 2.91 Å", "from_the_defect_Å": 2.44, "in_the_perfect_film": "O at 1.93, 1.95, 1.96 and 2.26 Å; nearest metal In at 2.88 Å", "moved_from_there_Å": 0.64, "in_the_perfect_film_in_r²SCAN": {"C_Q_MHz": 36.2, "η": 0.17}, "C_Q_MHz": {"r²SCAN": 56.5, "LAK": 57.4, "HSE06": 57.2}, "η": {"r²SCAN": 0.37, "LAK": 0.36, "HSE06": 0.41}}], "other_atoms_within_4_Å": {"columns": "the atom (and its neighbours), its distance from the defect in Å, C_Q in MHz in the perfect film in r²SCAN, the same here in r²SCAN, LAK and HSE06, and η here in r²SCAN", "rows": ["O 127 (InZn2) 1.56 -4.88 -3.10 -2.96 -3.28 0.84", "Zn 42 (4 O) 2.32 13.0 17.3 17.7 18.0 0.29", "In 10 (5 O) 2.60 -154 -210 -208 -223 0.82", "In 3 (4 O) 2.81 285 283 279 300 0.48", "In 15 (6 O) 2.88 161 247 247 261 0.82", "O 120 (Zn4) 2.88 1.12 1.71 1.59 1.74 0.41", "O 150 (In2Zn2) 2.98 -1.93 -2.35 -2.25 -2.34 0.88", "O 126 (InZn2) 3.21 -2.13 -1.88 -1.72 -2.04 0.54", "Zn 50 (4 O) 3.27 13.8 13.1 13.4 13.5 0.73", "O 73 (In2Zn2) 3.30 -2.71 -2.83 -2.61 -2.99 0.61", "O 74 (In3) 3.42 4.33 4.80 4.40 5.07 0.21", "Zn 37 (4 O) 3.59 17.9 21.7 22.1 22.2 0.80", "O 106 (In2Zn2) 3.76 2.38 2.55 2.44 2.68 0.98", "O 97 (In3Zn) 3.83 -2.02 2.23 2.15 2.29 0.74", "O 77 (In2Zn2) 3.83 -1.56 -1.49 -1.43 -1.53 0.50", "O 142 (Zn4) 3.87 -2.80 3.45 3.33 3.53 0.49", "O 147 (Zn4) 3.92 -2.34 -2.15 -2.06 -2.18 0.59", "O 75 (InZn3) 3.95 1.62 2.01 1.86 2.16 0.72", "Zn 35 (4 O) 3.95 15.1 15.7 16.0 16.0 0.57", "Zn 52 (4 O) 3.98 23.9 23.9 24.4 24.5 0.64"]}, "run_times": ["r²SCAN ground state, with core levels and field gradients, in VASP, 2 runs (153 to 154 atoms): 571 to 604 s each on 16 vCPUs (AMD EPYC).", "LAK ground state, with core levels and field gradients, in VASP (154 atoms): 657 s on 16 vCPUs (AMD EPYC).", "HSE06 ground state, with core levels and field gradients, in VASP (154 atoms): 2,946 s on 16 vCPUs (AMD EPYC)."]}